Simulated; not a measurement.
{"material": "amorphous Hf₄₆Al₂₅Zr₁₇Si₁₂ oxide", "nominal_atomic_percent": {"Al": 8.7, "Hf": 16.0, "O": 65.22, "Si": 4.17, "Zr": 5.91}, "how_its_cells_were_made": "The learned potential PET-MAD-S 1.6 cooled 6 melts of about 100 atoms (starting temperature 4000 to 4500 K) at 89 to 98 K/ps, with its pressure corrected to DFT's, to 45% of their starting temperature, and then to 300 K in a few ps. VASP, in r²SCAN+rVV10 without spin, then relaxed each glass's atoms and volume at 0 K. Springs kept the hot anions from pairing. So fast a quench leaves more disorder than a real glass has, and the composition may really crystallise or unmix.", "cell": "Number 1 of 6. One cell's values scatter about the glass's.", "atoms_in_the_cell": {"Al": 8, "Hf": 16, "O": 64, "Si": 4, "Zr": 6}, "structure": {"method": "A learned potential's quench, last relaxed in r²SCAN+rVV10 by our DFT code.", "cubic_cell_side_angstrom": 10.55, "positions_angstrom": {"Al": [[5.06, 1.62, 10.55], [10.29, 8.17, 6.22], [3.61, 0.13, 3.9], [8.93, 8.43, 3.21], [3.27, 3.85, 0.13], [2.01, 7.79, 3.66], [9.66, 1.21, 8.41], [6.39, 9.73, 4.48]], "Hf": [[3.88, 3.9, 7.37], [2.6, 6.88, 8.79], [1.66, 0.7, 6.63], [1.22, 2.97, 8.96], [8.54, 1.85, 0.9], [6.12, 7.61, 8.93], [7.89, 6.36, 5.88], [9.81, 6.28, 8.74], [4.73, 6.81, 5.72], [0.84, 5.24, 1.28], [4.5, 6.1, 2.32], [5.93, 9.63, 1.53], [0.98, 0.45, 2.89], [6.04, 3.23, 2.34], [2.68, 3.19, 3.82], [8.11, 5.71, 1.11]], "O": [[5.2, 8.84, 5.49], [3.63, 0.16, 5.69], [4.42, 7.1, 9.53], [10.34, 9.41, 2.82], [2.39, 9.48, 3.51], [6.4, 6.65, 4.57], [10.25, 2.01, 2.21], [9.58, 2.37, 9.78], [3.5, 6.83, 3.97], [1.03, 7.39, 5.04], [9.62, 8.29, 9.8], [5.39, 4.41, 8.62], [8.5, 10.4, 8.51], [2.36, 3.96, 5.6], [8.03, 2.73, 2.78], [5.18, 10.32, 3.29], [0.03, 2.02, 7.12], [5.55, 2.46, 6.75], [8.39, 4.96, 7.84], [9.58, 4.68, 2.39], [5.16, 7.87, 1.65], [7.13, 0.22, 5.63], [1.41, 4.34, 3.04], [1.44, 3.55, 0.38], [9.66, 5.18, 10.5], [3.56, 8.07, 7.05], [8.97, 7.92, 4.89], [2.79, 4.55, 9.06], [0.88, 0.8, 8.95], [4.51, 10.47, 0.28], [6.38, 5.25, 2.13], [3.01, 1.42, 2.78], [7.5, 3.64, 0.46], [3.24, 2.05, 9.96], [4.96, 4.64, 5.71], [1.38, 10.35, 1.0], [3.16, 5.81, 6.99], [4.81, 3.22, 0.75], [8.99, 10.45, 0.56], [9.92, 3.0, 4.65], [0.38, 9.77, 6.46], [1.01, 6.51, 10.11], [0.82, 7.06, 7.53], [8.9, 7.53, 7.33], [3.13, 10.33, 7.91], [2.56, 2.4, 7.53], [3.14, 5.43, 1.03], [7.02, 9.03, 10.23], [6.5, 1.28, 1.27], [1.35, 7.19, 2.13], [9.8, 5.45, 5.64], [6.25, 1.8, 9.26], [8.17, 2.28, 7.63], [4.26, 4.17, 3.1], [5.76, 2.5, 4.19], [6.26, 6.78, 7.14], [7.35, 6.3, 9.88], [7.48, 4.13, 5.56], [5.58, 9.65, 7.86], [1.5, 1.35, 4.68], [7.4, 9.29, 3.06], [2.1, 8.62, 9.87], [0.38, 4.51, 7.8], [9.03, 7.35, 1.8]], "Si": [[6.02, 3.42, 5.48], [8.53, 9.5, 9.89], [4.22, 9.55, 6.82], [9.54, 3.23, 3.14]], "Zr": [[2.62, 0.04, 9.87], [1.26, 5.6, 6.0], [9.37, 3.57, 6.48], [7.13, 3.76, 9.0], [0.56, 8.47, 0.75], [6.71, 0.8, 7.43]]}}, "density": {"method": "The volume that VASP's r²SCAN+rVV10 gave after the learned potential's quench.", "known_error": "It was 4% from the measured density (root mean square) in 45 oxide glasses and dense films.", "g_per_cm3": 6.72}, "thermal_conductivity": {"method": "Calculated by the harmonic theory of Allen and Feldman, in r²SCAN+rVV10 without spin, by our plane-wave PAW DFT code. That relaxed the cell's atoms again at its volume, to 0.003 eV/Å, and found its force constants by perturbation theory, at 500 eV and Γ. They were interpolated to 4×4×4 wavevectors, with the long-ranged forces of the Born charges. A mode's diffusivity sums its couplings to the others by the heat flux, and we gave that sum's delta function a Gaussian's standard deviation of 1.3 meV, which is four spacings of the lower half of the modes. The modes have Bose–Einstein statistics, and the structure is frozen at every temperature. Anharmonicity, the long free paths of sound waves, any electrons' heat and a film's interfaces are left out.", "known_error": "It usually reads low, and it failed its check on films. For about 55 bulk oxide glasses at room temperature, it gave a median 0.8 of the measured value, and 0.65 to 1.1 for eight in ten. About a quarter of those were measured as diffusivities, which we multiplied by our own heat capacities. For 19 oxide and nitride films the median was 0.8 too, but that range was 0.5 to 1.6, and it predicted the changes between one laboratory's films no better than assuming none. In–Zn and In–Ga–Zn oxides read 0.45 to 0.75, and no oxide of Hf or Zr could be checked. Other temperatures are nearly unchecked, and the cold values can be much lower still, as Si₃N₄'s was at 100 K.", "at_300_k_w_per_m_k": 0.811, "along_x_y_and_z_at_300_k_w_per_m_k": [0.873, 0.778, 0.783], "by_temperature_w_per_m_k": {"100 K": 0.378, "150 K": 0.536, "200 K": 0.656, "250 K": 0.746, "300 K": 0.811, "400 K": 0.896, "500 K": 0.945, "600 K": 0.975}}, "dielectric_response": {"method": "Perturbation theory in r²SCAN+rVV10 by our DFT code, on a shifted 2×2×2 mesh, with the ions' part from the harmonic modes at Γ. One soft mode can dominate that part in a cell.", "known_error": "These weren't themselves checked against measurements. In 356 oxide cells both constants were a median 2% above those of a method in VASP, whose static constant erred by about 25% against measured oxides. That one was 1.6 to 1.8 times too high for five of nine films with much La or Zr, and only 0.4 to 0.6 of the four highest measured constants, those of Nb₂O₅, SrTa₂O₆, LaLuO₃ and a bismuth borate.", "electronic_dielectric_constant": 3.87, "static_dielectric_constant": 14.7, "mean_born_charges_e": {"Al": 2.98, "Hf": 4.89, "O": -2.27, "Si": 3.53, "Zr": 4.86}}, "run_times": ["r²SCAN+rVV10 relaxation, perturbation theory with a field and Allen–Feldman sums in our DFT code (98 atoms): 654 s on 16 vCPUs (AMD EPYC)."]}